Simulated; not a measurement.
{"formula": "HfTiNi2", "space_group": "R-3m", "property": "electric field gradients and quadrupole couplings", "method": {"name": "r²SCAN", "program": "our DFT code", "known_error": "In our tests on 74 crystals, 83 quadrupole couplings of various elements lay typically 10% from the measured ones, and within 25% four times in five, though small ones can be far off."}, "notes": ["The gradients are for atoms at rest. Vzz is the tensor's principal value of largest size. A coupling is the size of eQVzz/h, for the isotope's tabulated quadrupole moment Q (Stone, IAEA, INDC(NDS)-0833, 2021).", "Spin–orbit coupling is left out, which can move the gradients at and beside Hf. In our tests it moved some heavy elements' by next to nothing, and Bi's in Bi₂Se₃ by over half.", "The gradient at Ni is less sure than the known error says. In our repeats of gradients over 0.3 × 10²¹ V/m² that passed our other checks, our DFT code's and VASP's sizes differed by over a quarter at 17 of 48 sites of Ni and 12 of 44 of Ir, against 4% of all others."], "caution": "Some of these results are doubtful; see the notes after them.", "values": {"sites": {"Hf": {"Vzz_1e21_V_per_m2": -24.4, "asymmetry": 0.0, "isotope": "177Hf", "quadrupole_coupling_size_MHz": 1990, "highest_NQR_line_MHz": 426}, "Ti": {"Vzz_1e21_V_per_m2": 7.56, "asymmetry": 0.0, "Vzz_axis": "along c", "isotope": "49Ti", "quadrupole_coupling_size_MHz": 45.2, "highest_NQR_line_MHz": 9.68}, "Ni": {"Vzz_1e21_V_per_m2": 1.79, "asymmetry": 0.0, "isotope": "61Ni", "quadrupole_coupling_size_MHz": 7.01, "highest_NQR_line_MHz": 3.51}}}, "structure": {"cell": {"a": 4.162, "c": 11.998}, "sites": [["Hf", "3a", 0, 0, 0], ["Ti", "3b", 0, 0, 0.5], ["Ni", "6c", 0, 0, 0.2173]], "relaxed_in": "r²SCAN", "starting_structure": "a calculated one from the Alexandria database"}, "ground_state": {"method": "r²SCAN", "program": "our DFT code", "energy_above_hull_meV_per_atom": 62, "magnetic_order": "none"}, "notes_on_the_results": {"notes": ["At Hf and Ni, a coarser mesh of k-points may change the gradient by up to a quarter, or by 0.04 × 10²¹ V/m² where it is small.", "The remaining notes are on the crystal's structure and ground state.", "Another structure of this formula, one from Alexandria in space group P2_1/m, lies 61 meV per atom below the crystal."]}, "run_times": {"this_property": ["Our DFT code, r²SCAN single point with electric field gradients (4 atoms, 27×27×27 k-mesh): 19 s on 16 vCPUs (AMD EPYC).", "Our DFT code, r²SCAN single point with electric field gradients (4 atoms, 6,400 k-points): 66 s on 4 vCPUs (Intel Xeon).", "Together these used 9.5 vCPU-minutes."]}}